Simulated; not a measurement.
{"formula": "C12H10Br4Hg2N4", "space_group": "P-1", "property": "refractive index and optical absorption", "method": {"name": "r²SCAN+rVV10 by independent particles, moved to HSE06's gap, without excitons, local fields, phonons or spin–orbit coupling", "program": "dft", "known_error": "In our tests on 54 crystals with direct gaps over 1.2 eV, it missed the refractive index measured below the gap by 3% on average, while Abbe numbers were about a quarter too high, and absorption near the edge was often only half the measured."}, "notes": ["Local fields would lower the index and the absorption most for light polarised perpendicular to its chains. If p, d or f levels of Hg form a band edge, spin–orbit coupling mixes them, which can brighten a weak or forbidden transition, though not one that parity forbids, and can shrink the spread between polarisations.", "The onsets share the error of HSE06's gap. In our tests on 150 semiconductors to which it gave 1 to 4 eV, HSE06 missed the measured gap by 0.3 eV on average, and was up to about 1 eV too narrow in ionic ones.", "Coordinates of k are in the reciprocal axes of the conventional cell.", "The remaining notes are on the crystal's structure and ground state.", "The gap in r²SCAN+rVV10 is typically 20 to 30% too narrow, by our tests."], "caution": "Some of these results are doubtful; see the notes after them.", "values": {"refractive_index_at_long_wavelengths": 2.01, "electronic_permittivity": 4.06, "refractive_index_at_589_nm": 2.15, "refractive_index_at_589_nm_by_polarisation": {"at 21° from a": 1.83, "at 43° from b": 2.05, "at 45° from c": 2.5}, "birefringence_at_long_wavelengths": 0.512, "birefringence_at_589_nm": 0.672, "abbe_number": 8.1, "onset_of_direct_absorption_at_1_per_μm_eV": 2.86, "onset_above_band_gap_eV": 0.07, "onset_of_direct_absorption_at_10_per_μm_eV": 3.21, "direct_absorption_at_589_nm_per_μm": 0, "efficiency_of_an_ideal_solar_cell_0.5_μm_thick_by_direct_absorption_percent": 6.0}, "structure": {"cell": {"a": 4.033, "b": 9.188, "c": 11.744, "alpha": 87.91, "beta": 88.44, "gamma": 87.64}, "sites": [["Hg", "2i", 0.1071, 0.1309, 0.217], ["C", "2i", -0.0017, 0.8317, 0.3554], ["C", "2i", 0.026, 0.6842, 0.3873], ["C", "2i", 0.1976, 0.589, 0.3161], ["C", "2i", 0.3023, 0.7929, 0.1884], ["C", "2i", 0.3391, 0.6445, 0.2153], ["C", "2i", 0.453, 0.8484, 0.0828], ["N", "2i", 0.1302, 0.8843, 0.2581], ["N", "2i", 0.423, 0.9838, 0.0518], ["H", "2i", 0.0894, 0.3515, 0.5327], ["H", "2i", 0.1357, 0.0908, 0.5911], ["H", "2i", 0.2238, 0.4732, 0.337], ["H", "2i", 0.4055, 0.2294, 0.9691], ["H", "2i", 0.4757, 0.5738, 0.1571], ["Br", "2i", 0.0672, 0.6488, 0.904], ["Br", "2i", 0.4505, 0.8206, 0.6199]], "relaxed_in": "r²SCAN+rVV10", "starting_structure": "a measured one from the Crystallography Open Database"}, "ground_state": {"method": "r²SCAN+rVV10", "program": "dft", "energy_above_hull_meV_per_atom": 279, "magnetic_order": "none"}, "notes_on_the_results": {"notes": ["Every transition is moved up by 0.84 eV, which makes the least direct gap 2.85 eV, as in HSE06. The band gap in HSE06 is 2.78 eV, and without phonons nothing is absorbed between the two.", "The transition across r²SCAN+rVV10's least direct gap, at a point near k = (0.15, −0.26, 0.04), is weak: its Kane energy 2|p|²/m is 0.02 eV, as a mean over polarisations. The first transition at that point whose mean Kane energy is 1 eV or more lies 2.92 eV higher.", "Some polarisation reaches 1 per μm at 2.85 eV, and at 3.80 eV all of them do, a spread of 0.96 eV. The first polarisation lies at 33° from b and the last at 19° from a, 88° apart.", "Up to 10 eV, the mean ε₂, smoothed by 0.1 eV, has peaks of 4.2 at 3.8 eV, 2.5 at 4.9 eV, 3.2 at 6.6 eV and 2.9 at 8.9 eV.", "Sunlight (AM1.5G) offers 3.2 mA/cm² above the band gap of 2.78 eV, of which a film 500 nm thick on a mirror, with no reflection at its front, absorbs 2.6 by direct transitions. With only the radiative loss of a perfect absorber with that gap, a film's efficiency would be 6.0%.", "Spin–orbit coupling, which is left out, narrows the least direct gap by 0.10 eV, and may move the onsets by as much."]}, "run_times": {"this_property": ["HSE06 single point with band energies (32 atoms, 24 k-points, bands at 7 k-points): 33 s on 32 vCPUs (AMD EPYC).", "r²SCAN+rVV10 single point with independent-particle optics, 2 runs (32 atoms, 48 k-points): 26 s (1 k-point for the optics, 45 empty bands) and 3.6 min (94 empty bands, k·p interpolation between the k-points) on 16 vCPUs (AMD EPYC).", "Together these used 82 vCPU-minutes."]}}